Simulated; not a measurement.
{"formula": "Mn(OH)Br", "space_group": "C2/m", "property": "effective masses", "method": {"name": "r²SCAN+U+rVV10 without spin–orbit coupling or phonons, as the bare bands' conductivity masses, averaged over each edge's carriers at 300 K", "program": "The DFT code and BoltzTraP2 26.3.1"}, "notes": ["The layers lie in the bc plane.", "A carrier's mass is the harmonic mean over directions.", "The distance to the next band is the least at one k-point, among the states within 0.1 eV of the edge.", "The masses are averaged over magnetic domains.", "The moments are held in their order, which a real crystal may have lost at 300 K. Another order, even of nearly the same energy, can halve or double a heavy mass.", "These masses can depend strongly on the U, and with the same U two codes differed by a quarter in one of our tests. Real carriers in such a crystal may hop as small polarons, which are left out.", "The remaining notes are on the crystal's structure and ground state.", "In our tests on oxides of divalent Mn or Ni, the gap in r²SCAN with a U was mostly too narrow, by up to 1.8 eV.", "r²SCAN+U+rVV10 can choose the wrong magnetic order, or give one to a crystal that really has none."], "caution": "Some of these results are doubtful; see the notes after them.", "structure": {"cell": {"a": 11.917, "b": 3.613, "c": 6.136, "beta": 110.28}, "sites": [["Mn", "4i", 0.2371, 0, 0.2727], ["O", "4i", 0.3355, 0, 0.643], ["H", "4i", 0.4219, 0, 0.6913], ["Br", "4i", 0.1057, 0, 0.8178]], "relaxed_in": "r²SCAN+U+rVV10 (U = 1.7 eV on Mn)", "starting_structure": "a calculated one, made by putting other elements into a structure from the Materials Project or the Crystallography Open Database and relaxing it with the learned potential PET-OMat"}, "values": {"electron_mass_mₑ": 0.33, "electron_masses_by_direction_mₑ": {"at 10° from the normal to the ab plane": 0.34, "across that direction": 0.33}, "electron_mass_within_layers_mₑ": 0.34, "electron_density_of_states_mass_mₑ": 0.33, "effective_density_of_conduction_states_at_300_K_per_cm3": 4.7e+18, "distance_to_the_next_conduction_band_of_its_spin_eV": 0.93, "hole_mass_mₑ": 6.6, "hole_masses_by_direction_mₑ": {"at 26° from [101]": 4.9, "along b": 6.0, "at 11° from [10−1]": 12}, "hole_mass_within_layers_mₑ": 6.8, "hole_density_of_states_mass_mₑ": 12, "effective_density_of_valence_states_at_300_K_per_cm3": 1e+21, "distance_to_the_next_valence_band_of_its_spin_eV": 0.01}, "ground_state": {"method": "r²SCAN+U+rVV10", "program": "dft", "energy_above_hull_meV_per_atom": 0, "magnetic_order": "antiferromagnetic"}, "notes_on_the_results": {"notes": ["The magnetic cell is twice as large as the crystal's primitive cell. That folds the bands, so the next band can be the same one, brought from another wavevector."], "on_the_method": {"known_error": "We have no test on magnets or on bands as narrow as its holes', whose masses depend strongly on the functional and the U, and whose real carriers often hop as small polarons."}}, "run_times": {"this_property": ["r²SCAN+U+rVV10 single point with band energies, 6 runs (16 atoms, 180 k-points, spin-polarised): from 15 s (bands at 123 k-points) to 35 s (bands at 320 k-points) on 16 vCPUs, summing to 2.4 min.", "BoltzTraP2, band interpolation and Boltzmann transport (16 atoms, 10 bands, 660 irreducible k-points): 15 s on 4 vCPUs (Intel Xeon).", "Together these used 40 vCPU-minutes."]}}